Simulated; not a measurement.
{"formula": "AuSbS2", "space_group": "R-3m", "property": "electric field gradients and quadrupole couplings", "method": {"name": "r²SCAN+rVV10", "program": "dft", "known_error": "These runs use's own PAW data, which differ from the ground state's."}, "notes": ["The gradients are for atoms at rest. Vzz is the tensor's principal value of largest size. A coupling is the size of eQVzz/h, for the isotope's tabulated quadrupole moment Q (Stone, IAEA, INDC(NDS)-0833, 2021).", "Spin–orbit coupling is left out, which can move the gradients at and beside Au and Sb. In our tests it moved some heavy elements' by next to nothing, and Bi's in Bi₂Se₃ by over half.", "The remaining notes are on the crystal's structure and ground state.", "Without spin–orbit coupling, a narrow gap in r²SCAN+rVV10 of a compound of Sb, Te, Hg or Tl can be too wide as well as too narrow."], "caution": "The crystal's structure or ground state is in some doubt; see the notes after the results.", "values": {"sites": {"Au": {"Vzz_1e21_V_per_m2": -46.0, "asymmetry": 0.0, "Vzz_axis": "along c (towards a neighbouring S)", "isotope": "197Au", "quadrupole_coupling_size_MHz": 608, "highest_NQR_line_MHz": 304}, "Sb": {"Vzz_1e21_V_per_m2": 1.35, "asymmetry": 0.0, "isotope": "121Sb", "quadrupole_coupling_size_MHz": 17.8, "highest_NQR_line_MHz": 5.33}, "S": {"Vzz_1e21_V_per_m2": 4.25, "asymmetry": 0.0, "isotope": "33S", "quadrupole_coupling_size_MHz": 7.13, "highest_NQR_line_MHz": 3.56}}}, "structure": {"cell": {"a": 4.031, "c": 22.321}, "sites": [["Au", "3a", 0, 0, 0], ["Sb", "3b", 0, 0, 0.5], ["S", "6c", 0, 0, 0.1015]], "relaxed_in": "r²SCAN+rVV10", "starting_structure": "a calculated one from the Alexandria database"}, "ground_state": {"method": "r²SCAN+rVV10", "program": "dft", "energy_above_hull_meV_per_atom": 138, "magnetic_order": "none"}, "notes_on_the_results": {"notes": ["By Löwdin's projections in the DFT code, Au's d orbitals hold 9.67 electrons, and dxy + dx²−y² − (dxz + dyz)/2 − dz² is +0.26, with z along the axis of Vzz. These counts move charge from anions to cations, so they compare only between sites with like neighbours, and to about 0.03 electron. A positive imbalance makes Vzz more positive, but uneven p orbitals, which aren't counted, often outweigh it.", "The gradient at Au is less sure than the known error says. Those of linear gold(I) were 11 to 38% too small, and those of square-planar gold(III) up to 1.9 mm/s off, most of all where the measured one is near zero.", "The remaining notes are on the crystal's structure and ground state.", "Another structure of this formula, one built by analogy in space group C2/c, lies 92 meV per atom below the crystal."]}, "run_times": {"this_property": ["r²SCAN+rVV10 single point with electric field gradients (4 atoms, 400 k-points): 9 s on 4 vCPUs (Intel Xeon).", "r²SCAN+rVV10 single point (4 atoms, 400 k-points): 9 s on 4 vCPUs (Intel Xeon).", "Together these used 72 vCPU-seconds."]}}